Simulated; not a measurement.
{"formula": "CaRh2O4", "space_group": "Pnma", "property": "Bader charges", "method": {"name": "r²SCAN, with Bader's analysis of the density", "program": "our DFT code", "known_error": "In our tests on over 100 crystals, our DFT code's and VASP's mean charges of an element differed by 0.01 e in the median, and by about 0.3 e at most, in perchlorates, where our DFT code's match a calculation with all the electrons."}, "notes": ["A Bader charge is not an oxidation state: in a salt it's usually smaller, and in an alloy it also counts how the atoms share the space.", "Our own script averages the atoms' charges, and gives any maximum of the density on a bond between two like atoms of a non-metal or metalloid to those atoms.", "The remaining notes are on the crystal's structure and ground state.", "In our tests on compounds of Rh, Ir, Pd, Pt or Au with oxygen or a halogen, the gap in r²SCAN was typically 30 to 50% narrower than HSE06's, which may itself be too wide."], "values": {"mean_charges_e": {"Ca": 1.57, "Rh": 1.32, "O": -1.05}, "mean_basin_volumes_Å3": {"Ca": 10.7, "Rh": 11.9, "O": 10.3}}, "structure": {"cell": {"a": 9.027, "b": 3.116, "c": 10.775}, "sites": [["Ca", "4c", 0.2348, 0.25, 0.161], ["Rh", "4c", 0.0529, 0.25, 0.3838], ["Rh", "4c", 0.0911, 0.25, 0.9019], ["O", "4c", 0.0878, 0.25, 0.5733], ["O", "4c", 0.307, 0.25, 0.8323], ["O", "4c", 0.3818, 0.25, 0.5275], ["O", "4c", 0.4597, 0.25, 0.2888]], "relaxed_in": "r²SCAN", "starting_structure": "a measured one from the Crystallography Open Database"}, "ground_state": {"method": "r²SCAN", "program": "our DFT code", "energy_above_hull_meV_per_atom": 0, "magnetic_order": "none"}, "run_times": {"this_property": ["Our DFT code, r²SCAN single point with Bader charges (28 atoms, 120 k-points): 14 s on 16 vCPUs (AMD EPYC)."]}}